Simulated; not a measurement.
{"material": "amorphous Ta₇₈Zn₁₂Al₁₀ oxide", "family": "optical oxide films and glasses", "design": {"base": "Ta", "second": "Zn", "second_percent": 12, "third": "Al", "third_percent": 10, "fourth": null, "fourth_percent": 0}, "nominal_atomic_percent": {"Al": 3.11, "O": 68.94, "Ta": 24.22, "Zn": 3.73}, "method": "One cell of this glass, which learned potentials quenched from the melt and DFT then relaxed. One cell's values scatter about the glass's. Springs kept the hot anions from pairing. So fast a quench leaves more disorder than a real glass has, and the composition may really crystallise or unmix. VASP then calculated the cells in r²SCAN+rVV10 at one k-point, without spin. A cell counts as relaxed if no force is over 0.15 eV/Å. A learned potential proposes how the ions follow a strain or a field, and directions in which it slides are pinned. That can leave one cell's modulus a fifth too high. The moduli are Voigt's averages, an upper bound. Neighbours are counted within 1.32 times the cation's usual distance to its three nearest anions, and their means are over the cations. The mean bond length averages each kind of bond's median. The formation energy is from the elements' crystals and molecules, whose runs had their own cutoff and k-meshes, with no correction. The electrons' responses are plain r²SCAN's. The spectrum is of independent electrons on a finer mesh, with the empty bands raised by HSE06's shift. Tauc's line is fitted where α is 30,000 to 200,000 per cm, and no gap is given where it ends well below the cells' lowest transitions. The index is at 633 nm, from ε∞ in a finite field, with that spectrum's dispersion.", "check_against_measurements": {"summary": "Against measurements on dense films and bulk glasses of oxides and oxynitrides, this method's mean error, and its root-mean-square error in a change, were: density 1% low and 5% (45 cases); Young's modulus 18% low and 21% (29 cases); index 1% high and 3% (34 cases); dielectric constant κ 3% low and 37% (76 cases); Tauc gap 13% low and 23% (31 cases, and 1 with no value). Over amorphous materials of all sorts, they were 1% high and 2% for 50 bond lengths, and 1% high and 13% for 53 coordination numbers. No formation energy or thermal conductivity was compared.", "properties": {"density": {"bar": "met", "least_change_taken_as_resolved": "12%"}, "Young's modulus": {"bar": "missed, with an error in a change of 21% (23% among films), against a bar of 11% and 64% for predicting no change", "least_change_taken_as_resolved": "26%"}, "refractive index": {"bar": "missed, with an error in a change of 4.1% among films, against a bar of 3.5% and 19% for predicting no change", "least_change_taken_as_resolved": "7%"}, "dielectric constant κ": {"bar": "missed, with an error in a change of 37% (45% among films), against a bar of 15% and 90% for predicting no change", "least_change_taken_as_resolved": "57%"}, "Tauc gap": {"bar": "missed, with an error in a change of 23%, against a bar of 9% and 39% for predicting no change", "least_change_taken_as_resolved": "26%"}, "mean bond length": {"bar": "missed, with an error in a change of 2.7% among films, against a bar of 2% and 22% for predicting no change", "least_change_taken_as_resolved": "4%"}, "mean coordination number": {"bar": "missed, with an error in a change of 13% (15% among films), against a bar of 10% and 69% for predicting no change", "least_change_taken_as_resolved": "17%"}}}, "atoms_in_the_cell": {"Al": 3, "O": 71, "Ta": 25, "Zn": 4}, "density_g_per_cm3": 7.556, "youngs_modulus_gpa": 121.849, "mean_coordination": 5.5, "mean_bond_length_angstrom": 1.955, "formation_energy_ev_per_atom": -2.942, "bulk_modulus_gpa": 93.242, "shear_modulus_gpa": 47.515, "failures": [], "structure_from_the_learned_potential": {"cubic_cell_side_angstrom": 11.041, "positions_angstrom": {"Al": [[5.271, 10.144, 6.536], [8.267, 10.924, 7.097], [3.899, 2.564, 9.596]], "O": [[8.018, 3.298, 2.056], [8.967, 9.0, 0.913], [0.98, 1.914, 0.027], [0.292, 8.637, 6.4], [7.201, 1.063, 4.034], [0.774, 4.636, 9.955], [4.638, 5.684, 1.584], [3.826, 3.997, 5.617], [1.294, 4.159, 6.978], [6.246, 2.756, 5.67], [3.769, 11.021, 6.908], [9.414, 5.081, 9.422], [6.783, 7.105, 1.566], [9.724, 7.83, 9.715], [5.916, 1.654, 1.81], [3.199, 8.044, 0.748], [10.779, 2.465, 8.637], [6.535, 7.435, 4.451], [5.358, 10.037, 4.796], [3.787, 7.139, 9.1], [3.165, 3.57, 10.809], [10.767, 3.785, 1.703], [8.778, 7.289, 6.604], [2.761, 0.343, 1.793], [9.597, 4.291, 6.846], [2.49, 1.849, 8.8], [0.794, 11.022, 7.638], [6.946, 6.343, 9.748], [2.301, 6.303, 6.156], [9.18, 9.804, 8.227], [7.5, 9.384, 3.087], [10.569, 10.975, 10.398], [7.125, 3.92, 7.974], [4.065, 7.765, 3.279], [8.282, 2.752, 10.406], [8.637, 10.362, 5.512], [1.811, 11.013, 4.813], [0.011, 4.884, 4.315], [4.928, 6.008, 6.972], [7.287, 5.022, 5.713], [1.297, 7.715, 10.145], [2.449, 8.886, 8.086], [6.563, 10.808, 7.531], [2.092, 10.557, 10.312], [9.521, 7.449, 3.916], [7.346, 8.715, 10.071], [0.586, 9.387, 1.274], [5.181, 8.516, 7.21], [1.161, 7.624, 3.129], [4.9, 1.314, 10.292], [2.341, 2.971, 2.264], [4.082, 1.507, 3.934], [6.198, 4.04, 0.162], [7.647, 0.248, 10.478], [9.123, 2.902, 4.541], [0.488, 0.989, 2.584], [10.232, 9.902, 3.362], [8.585, 1.603, 7.085], [10.137, 6.867, 1.024], [8.27, 5.411, 3.252], [8.748, 0.721, 1.882], [5.173, 9.96, 1.887], [1.584, 2.717, 4.747], [2.974, 8.675, 5.699], [5.797, 4.028, 3.204], [1.616, 5.734, 0.96], [0.059, 6.439, 8.182], [4.596, 3.462, 8.261], [4.743, 9.513, 9.837], [2.598, 5.428, 3.58], [8.213, 5.348, 0.569]], "Ta": [[3.017, 8.822, 10.072], [5.333, 4.209, 6.784], [3.584, 7.415, 7.204], [5.765, 2.216, 3.736], [7.637, 1.851, 0.932], [8.93, 9.946, 10.284], [10.56, 8.247, 2.495], [1.038, 0.108, 0.993], [5.566, 8.951, 3.323], [2.128, 1.401, 3.535], [1.611, 3.727, 0.753], [8.542, 10.721, 3.669], [3.127, 6.613, 2.088], [8.06, 7.272, 0.197], [0.896, 1.084, 9.166], [9.762, 4.145, 3.204], [10.106, 8.005, 7.642], [2.155, 10.232, 6.518], [0.108, 6.432, 10.422], [10.961, 4.303, 8.167], [7.668, 4.453, 9.761], [8.037, 6.58, 4.868], [2.044, 4.548, 5.148], [6.541, 5.03, 1.717], [8.23, 3.177, 6.212]], "Zn": [[5.824, 7.869, 9.068], [1.397, 7.658, 5.001], [5.895, 11.038, 9.354], [4.517, 0.417, 0.915]]}}, "structure_relaxed_by_dft": {"cubic_cell_side_angstrom": 10.967, "positions_angstrom": {"Al": [[5.22, 10.096, 6.439], [8.23, 10.856, 7.036], [3.911, 2.605, 9.55]], "O": [[7.957, 3.265, 2.06], [8.917, 8.95, 0.934], [1.0, 1.922, 0.026], [0.28, 8.597, 6.349], [7.134, 1.02, 4.025], [0.793, 4.585, 9.893], [4.612, 5.619, 1.535], [3.816, 3.933, 5.547], [1.347, 4.102, 6.952], [6.226, 2.692, 5.671], [3.723, 0.008, 6.808], [9.371, 5.09, 9.4], [6.711, 7.093, 1.65], [9.654, 7.796, 9.668], [5.808, 1.648, 1.836], [3.172, 8.004, 0.748], [10.699, 2.46, 8.581], [6.507, 7.405, 4.486], [5.33, 9.957, 4.707], [3.759, 7.098, 9.04], [3.187, 3.598, 10.769], [10.683, 3.768, 1.644], [8.694, 7.235, 6.617], [2.723, 0.313, 1.787], [9.548, 4.307, 6.775], [2.523, 1.861, 8.743], [0.753, 0.01, 7.565], [6.849, 6.299, 9.744], [2.272, 6.239, 6.079], [9.106, 9.754, 8.186], [7.514, 9.315, 3.069], [10.49, 10.936, 10.348], [7.116, 3.885, 7.927], [4.069, 7.682, 3.273], [8.305, 2.74, 10.319], [8.646, 10.317, 5.462], [1.718, 10.86, 4.73], [0.014, 4.829, 4.275], [4.907, 5.993, 6.855], [7.211, 4.964, 5.681], [1.268, 7.69, 10.07], [2.413, 8.84, 8.015], [6.518, 10.776, 7.416], [2.063, 10.517, 10.215], [9.5, 7.362, 3.924], [7.282, 8.666, 10.034], [0.584, 9.284, 1.226], [5.149, 8.488, 7.162], [1.219, 7.552, 3.07], [4.943, 1.37, 10.234], [2.318, 2.936, 2.281], [4.01, 1.441, 3.973], [6.201, 3.889, 0.194], [7.56, 0.272, 10.379], [9.081, 2.843, 4.496], [0.416, 0.99, 2.555], [10.221, 9.818, 3.348], [8.586, 1.593, 7.082], [10.034, 6.794, 1.04], [8.176, 5.374, 3.236], [8.624, 0.729, 1.822], [5.177, 9.854, 1.797], [1.531, 2.646, 4.76], [2.961, 8.607, 5.636], [5.755, 4.0, 3.249], [1.574, 5.722, 0.944], [0.083, 6.392, 8.128], [4.59, 3.524, 8.24], [4.701, 9.503, 9.759], [2.597, 5.343, 3.515], [8.129, 5.318, 0.601]], "Ta": [[2.984, 8.772, 9.99], [5.315, 4.189, 6.711], [3.562, 7.366, 7.126], [5.693, 2.164, 3.749], [7.5, 1.875, 0.863], [8.858, 9.899, 10.224], [10.515, 8.174, 2.475], [0.99, 0.105, 0.986], [5.583, 8.858, 3.247], [2.089, 1.356, 3.526], [1.611, 3.704, 0.759], [8.538, 10.688, 3.618], [3.098, 6.582, 2.078], [7.973, 7.242, 0.256], [0.922, 1.094, 9.1], [9.668, 4.107, 3.147], [10.042, 7.964, 7.623], [2.106, 10.157, 6.455], [0.112, 6.368, 10.375], [10.915, 4.289, 8.099], [7.628, 4.427, 9.712], [8.001, 6.531, 4.879], [2.019, 4.488, 5.096], [6.468, 4.974, 1.754], [8.196, 3.14, 6.177]], "Zn": [[5.771, 7.825, 9.014], [1.353, 7.602, 4.959], [5.844, 0.038, 9.222], [4.475, 0.401, 0.885]]}}, "run_times": ["melt and quench on the learned potential PET-MAD-S 1.6 (with VASP's single points, to correct its pressure), 6 runs (100 to 103 atoms): 7,276 to 7,961 s each on 4 vCPUs (AMD EPYC).", "r²SCAN+rVV10 relaxation in VASP, 6 runs (100 to 103 atoms): 1,325 to 5,354 s each on 16 vCPUs (AMD EPYC, Intel Xeon).", "r²SCAN response to a field in VASP, 4 runs (100 to 103 atoms): 1,957 to 3,595 s each on 16 vCPUs (AMD EPYC, Intel Xeon).", "r²SCAN response to a field in VASP (again, by damped steps, as the Born charges had missed their sum rule) (103 atoms): 3,928 s on 16 vCPUs (AMD EPYC).", "r²SCAN+rVV10 force constants in VASP, 4 runs (100 to 103 atoms): 977 to 1,886 s each on 16 vCPUs (AMD EPYC, Intel Xeon).", "r²SCAN+rVV10 elastic constants in VASP, 6 runs (100 to 103 atoms): 1,956 to 2,800 s each on 16 vCPUs (AMD EPYC, Intel Xeon).", "HSE06 levels in VASP, 4 runs (100 to 103 atoms): 305 to 512 s each on 16 vCPUs (AMD EPYC).", "r²SCAN optical spectrum in VASP, 4 runs (100 to 103 atoms): 920 to 1,219 s each on 16 vCPUs (AMD EPYC)."]}